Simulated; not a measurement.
{"formula": "Ta8Co", "space_group": "I4/mmm", "property": "orbital make-up of the electronic states", "method": {"name": "r²SCAN, with Löwdin's projections of the states", "program": "our DFT code", "known_error": "In our tests on 61 crystals, our DFT code and VASP agreed within 0.05 eV on a centre and 1 point on a share nine times in ten, but another choice of orbitals often changes a share by 10 to 60% of itself, and typically moves a centre by 0.1 eV, or by 0.3 for an early metal's d and 0.7 for a metal's p."}, "notes": ["Our DFT code projects the states on free atoms' orbitals, made orthogonal by Löwdin's method, and our own script averages over energy, so counts and shares are approximate.", "A shell's centre is the mean energy of the middle 80% of its filled states, over all its element's atoms, and its marks are the means around their 10% and 90% points. Its count includes its share of the bonds, so a formally empty shell has one too.", "Energies are from the Fermi level, and states are counted down to −12 eV, or −17 for Ta 5d. A shell may have gaps between its marks, so its centre is a mean and needn't be a level. Weight in a distant band can pull a mark far out, and the centre too.", "Densities of states are of both spins, and are converged to about 5%, except beside narrow peaks and in dips. Those at the Fermi level are averaged over about 0.1 eV, so beside a steep edge they take in its tail.", "The rest of the states lies in shells that aren't named, such as most elements' outer s, or in no orbital, as between the atoms. Most metals' empty p shells aren't projected on, so their neighbours' counts and shares take in part of that weight.", "These states are calculated without spin–orbit coupling, which would split Ta 5d.", "The remaining notes are on the crystal's structure and ground state.", "r²SCAN puts the magnetic metals Cr, Fe and Co too low in energy beside many of their compounds, so one that has been made can seem unstable, most of all where that element is among its competing phases.", "r²SCAN can give a metal moments that are too large, or that the real one lacks, and can choose the wrong order."], "caution": "The crystal's structure or ground state is in some doubt; see the notes after the results.", "structure": {"cell": {"a": 9.652, "c": 3.332}, "sites": [["Ta", "8h", 0.338, 0.338, 0], ["Ta", "8i", 0.3314, 0, 0], ["Co", "2a", 0, 0, 0]], "relaxed_in": "r²SCAN", "starting_structure": "a calculated one from the Alexandria database"}, "values": {"filled_shells": {"Ta 5d": {"electrons_per_atom": 4.1, "centre_eV": -1.88, "lower_mark_eV": -4.0, "upper_mark_eV": -0.4}, "Co 3d": {"electrons_per_atom": 7.7, "centre_eV": -2.36, "lower_mark_eV": -3.8, "upper_mark_eV": -1.0}}, "states_at_the_fermi_level_per_eV_per_atom": 0.87, "mean_states_per_eV_per_atom_in_ranges_from_the_fermi_level": {"−1.5 to 0 eV": 1.34, "−0.3 to 0 eV": 1.09, "0 to 0.3 eV": 0.83, "0 to 1.5 eV": 0.66}, "shares_at_the_fermi_level_percent": {"Ta 5d": 77, "Co 3d": 5, "the rest": 18}, "states_at_the_fermi_level_per_eV_per_atom_of_its_element": {"Ta 5d": 0.75, "Co 3d": 0.36}}, "ground_state": {"method": "r²SCAN", "program": "our DFT code", "energy_above_hull_meV_per_atom": 53, "magnetic_order": "ferrimagnetic", "kind_of_order_is_decided_in_this_method": false}, "notes_on_the_results": {"notes": ["Within 1.5 eV of the Fermi level the density of states, per eV and atom and averaged over about 0.1 eV, is highest (1.49) at −0.40 eV. Within 1.5 eV of the Fermi level it is lowest (0.42) at +0.75 eV.", "The remaining notes are on the crystal's structure and ground state.", "The magnetic order is undecided, since the lowest states are too close to rank with confidence.", "A non-collinear magnetic order, of which none was calculated, is likely to be lower."]}, "run_times": {"this_property": ["Our DFT code, r²SCAN single point with density of states, 2 runs (9 atoms, 21×21×21 k-mesh for the density of states, spin-polarised): 94 s (11×11×11 k-mesh) and 2.7 min (17×17×17 k-mesh) on 16 vCPUs (AMD EPYC)."]}}